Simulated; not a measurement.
{"formula": "SnSb3", "space_group": "Pmm2", "property": "optical response and colour of a metal", "method": {"name": "r²SCAN+rVV10", "program": "dft", "known_error": "In our tests on 21 metals, its reflectance near 633 nm missed the measured one by 4 percentage points in the median, but by 19 to 28 in copper, TiN and AuAl₂, and in an earlier test by 38 in VN."}, "notes": ["The spectrum is that of independent particles, without local fields or spin–orbit coupling. The free electrons' damping isn't calculated, but taken as 0.1 eV. The transitions between bands are smeared by 0.1 eV, and their lifetimes, which would smooth peaks and dips, are left out.", "A reflectance is a flat surface's at normal incidence, and the colour is that of its mirror reflection in daylight. They and ε are means over polarisations. The film is free-standing and has that mean ε, and the sunlight is AM1.5G. The sphere is far smaller than the wavelength, and a value for a range is a mean over photon energy.", "The lowest plasmon is taken as the first energy at which ε₁ rises through zero with an ε₂ under 2, or under 5 if that zero is sharp. The strongest peak of energy loss can lie far higher."], "values": {"unscreened_plasma_energy_of_free_electrons_eV": 6.61, "least_unscreened_plasma_energy_over_polarisations_eV": 4.99, "polarisation_of_plasmon_and_onset": "along b", "lowest_plasmon_eV": 4.82, "interband_onset_eV": null, "width_of_clear_window_above_plasmon_eV": 0.0, "reflectance_percent": {"450 nm": 81, "550 nm": 80, "633 nm": 79, "650 nm": 79}, "permittivity_at_633_nm": {"ε1": -28, "ε2": 32}, "interband_ε2": {"0.5 eV": 71, "0.75 eV": 50, "1 eV": 48, "1.25 eV": 72, "1.5 eV": 52, "2 eV": 30, "3 eV": 8.9, "5 eV": 4.3}, "plasmonic_quality_−ε1/ε2_at_633_nm": 0.87, "colour_CIELAB": {"L*": 92, "a*": 0, "b*": -1, "C*": 1}, "sunlight_absorbed_by_an_opaque_piece_percent": 21, "daylight_through_a_10_nm_film_percent": 12, "width_of_hyperbolic_range_eV": 0.0, "absorption_of_a_small_sphere_in_water_um2_per_um3": {"400 to 700 nm": 6.8, "700 to 1350 nm": 1.9}, "mean_interband_ε2_from_800_to_2500_nm": 58}, "structure": {"cell": {"a": 4.28, "b": 6.096, "c": 4.503}, "sites": [["Sn", "1a", 0, 0, 0], ["Sb", "1b", 0, 0.5, 0.0677], ["Sb", "1c", 0.5, 0, 0.5487], ["Sb", "1d", 0.5, 0.5, 0.5042]], "relaxed_in": "r²SCAN+rVV10", "starting_structure": "a calculated one from the Alexandria database"}, "ground_state": {"method": "r²SCAN+rVV10", "program": "dft", "energy_above_hull_meV_per_atom": 22, "magnetic_order": "none"}, "notes_on_the_results": {"notes": ["The free electrons' plasma energy is 6.61 eV (5.8 along a, 8.5 along b and 5.0 along c). The plasmon is given for light polarised along b, where the crystal conducts best. With the transitions between bands, the lowest plasmon lies at 4.82 eV, where that polarisation's ε₁ rises through zero and ε₂, with the free electrons' part, is 2.5. With such a loss a zero counts only if its width is under a fifth of its energy, and this one's width is 0.44 eV. By axis, the lowest plasmons are: none under 8 eV along a, 4.82 eV along b and none under 8 eV (a zero at 0.60 eV is too damped) along c.", "Up to 8 eV, the mean ε₂ of the transitions between bands has local peaks of 73 at 1.3 eV and 7.2 at 5.6 eV. For light polarised along b, the ε₂ of the transitions between bands is already over 1 at 0.3 eV, the lowest energy that is looked at, so no onset is given. It is over 1 at the plasmon, so no clear window, in which it would stay under 1, opens there.", "At 633 nm, by axis, ε is −26 + 34i along a, −34 + 18i along b and −23 + 43i along c. Depending on the polarisation, it reflects 77% along a, 86% along b and 75% along c, a contrast of 11 points.", "Between 0.5 and 5 eV, a small sphere of it in water absorbs with its most prominent peak at 4.48 eV, where its cross-section for each volume is 191 μm² per μm³ and ε is −3.2 + 1.7i for the polarisation that absorbs most. The sphere's plasmon needs ε₁ near −3.5 and a small ε₂.", "From 0.61 eV to 1.33 eV, ε₁ is negative for one polarisation and positive for another, and that is the widest of several such stretches. But to count as hyperbolic it has to be larger in size than ε₂ in both, and no such range is 0.05 eV wide. Within that stretch it comes nearest at 0.96 eV, where ε is −8.3 + 62i along a, −78 + 42i along b and 37 + 50i along c.", "The remaining notes are on the crystal's structure and ground state.", "Another structure of this formula, one built by analogy with a form of SnP₃, in space group R-3m, lies 17 meV per atom below the crystal."]}, "run_times": {"this_property": ["r²SCAN+rVV10 single point with independent-particle optics (4 atoms, 490 k-points, 245-point k-mesh for the optics, 63 bands, k·p interpolation between the k-points): 50 s on 4 vCPUs (AMD EPYC)."]}}